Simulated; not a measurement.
{"formula": "Na2LiTaS4", "space_group": "P-42m", "property": "orbital make-up of the electronic states", "method": {"name": "r²SCAN+rVV10, with Löwdin's projections of the states", "program": "our DFT code", "known_error": "In our tests on 61 crystals, our DFT code and VASP agreed within 0.05 eV on a centre and 1 point on a share nine times in ten, but another choice of orbitals often changes a share by 10 to 60% of itself, and typically moves a centre by 0.1 eV, or by 0.3 for an early metal's d and 0.7 for a metal's p."}, "notes": ["Our DFT code projects the states on free atoms' orbitals, made orthogonal by Löwdin's method, and our own script averages over energy, so counts and shares are approximate.", "A shell's centre is the mean energy of the middle 80% of its filled states, over all its element's atoms, and its marks are the means around their 10% and 90% points. Its count includes its share of the bonds, so a formally empty shell has one too.", "Energies are from the valence-band top, and states are counted down to −17 eV. A shell may have gaps between its marks, so its centre is a mean and needn't be a level. Weight in a distant band can pull a mark far out, and the centre too.", "The shares of the highest filled and the lowest empty state are means over any states that are degenerate with them. Those within 0.3 eV can differ, since a flatter band nearby can outweigh that state.", "The rest of the states lies in shells that aren't named, such as most elements' outer s, or in no orbital, as between the atoms. Most metals' empty p shells aren't projected on, so their neighbours' counts and shares take in part of that weight.", "These states are calculated without spin–orbit coupling, which would split Ta 5d.", "The remaining notes are on the crystal's structure and ground state.", "The gap in r²SCAN+rVV10 is typically 20 to 30% too narrow, by our tests."], "structure": {"cell": {"a": 6.82, "c": 6.043}, "sites": [["Na", "2e", 0.5, 0, 0], ["Li", "1b", 0.5, 0.5, 0.5], ["Ta", "1d", 0.5, 0.5, 0], ["S", "4n", 0.3099, 0.3099, 0.223]], "relaxed_in": "r²SCAN+rVV10", "starting_structure": "a calculated one from the Open Quantum Materials Database"}, "values": {"filled_shells": {"Ta 5d": {"electrons_per_atom": 3.7, "centre_eV": null, "lower_mark_eV": null, "upper_mark_eV": -1.7}, "S 3p": {"electrons_per_atom": 4.8, "centre_eV": -1.24, "lower_mark_eV": -2.3, "upper_mark_eV": -0.2}}, "shares_within_0.3_eV_of_the_valence_band_top_percent": {"S 3p": 99, "the rest": 1}, "shares_within_0.3_eV_of_the_conduction_band_bottom_percent": {"Ta 5d": 60, "S 3p": 25, "the rest": 15}, "shares_of_the_highest_filled_state_percent": {"S 3p": 99, "the rest": 1}, "shares_of_the_lowest_empty_state_percent": {"Ta 5d": 63, "S 3p": 20, "the rest": 17}}, "ground_state": {"method": "r²SCAN+rVV10", "program": "our DFT code", "energy_above_hull_meV_per_atom": 106, "magnetic_order": "none"}, "notes_on_the_results": {"notes": ["Part of Ta 5d lies far down, among the s bands, which pull its lower mark down to −7.9 eV, and can pull its centre too, which comes out at −2.23 eV, so neither is given as a value."]}, "run_times": {"this_property": ["Our DFT code, r²SCAN+rVV10 single point with density of states (8 atoms, 4×4×4 k-mesh, 576-point k-mesh for the density of states): 13 s on 16 vCPUs (Intel Xeon)."]}}